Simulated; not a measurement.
{"material": "amorphous SiO₂/largely crystalline HfO₂ with an oxide layer of 75% Ga and 25% Tl", "family": "dipole layers between amorphous silica and largely crystalline hafnia", "design": {"dopant": "Tl", "codopant": "Ga", "share": 75}, "added_cations_1e14_per_cm2": {"Ga": 5.44, "Tl": 1.81}, "method": "Learned potentials made this structure. NEP89 quenched the two films, and PET-MAD relaxed them, and then, with every mass set to 25 u, melted the middle of the stack at 5000 K, held it at 3200 K for 4.5 ps, cooled it to 1400 K in 9 ps and then to 100 K, and relaxed it. r²SCAN at 500 eV (PAW, Γ point, dipole correction) then relaxed it for up to 12 steps, towards 0.12 eV/Å. Atoms tagged 0 stayed where the potentials put them, and those tagged 2 moved as one body. The undoped stacks' and crystalline oxides' values were calculated beforehand in the DFT code, with the same PAW files. A threshold shift is the vacuum step of a blank, which is the same stack with a layer of HfO₂, less this stack's.", "check_against_measurements": "This method missed its check: for six elements, differences between mean shifts were 0.32 V off, where 0.25 was allowed and predicting no change gives 0.44. That supports a large change's direction, and not its size. The other quantities are unchecked. No measured shift was compared for Ga. No measured shift was compared for Tl.", "limits": "There is no silicon channel, gate metal or fixed charge, and the layer was put at the interface by hand. The potentials have no explicit long-range electrostatics. PET-MAD's energies favour large dipoles more than r²SCAN's do, so it probably exaggerates differences between layers. The slab's free faces can set its gap. The melt's height is fixed by an assumed volume for each oxide, which the added thickness mostly repeats.", "note": "This is one small glass. Its step scatters from glass to glass by 0.6 to 1.2 V, depending on the layer, so only the mean of many is a prediction. A state's shares are as the DFT code divides it among the atoms, and another division would give other shares.", "zero_of_the_shifts": "The blank only adds HfO₂ to HfO₂, which should shift nothing, yet its vacuum step lies 0.26 ± 0.05 V from that of the stack with no layer, for an unknown cause. So the zero of these shifts is unsure by about that much, and those from the blank were mostly more negative than the measured ones.", "threshold_shift_of_all_cells_V": {"mean": -0.435, "standard_error": 0.077, "cells": 125, "mean_from_the_stack_with_no_layer": -0.174}, "r2SCAN": {"vacuum_step_hafnia_less_silica_eV": -0.597, "slab_gap_eV": 3.515, "highest_filled_state_shares": {"Si": 0.0, "O": 0.64, "Hf": 0.04, "Ga": 0.02, "Tl": 0.3}, "lowest_empty_state_shares": {"Si": 0.06, "O": 0.56, "Hf": 0.06, "Ga": 0.3, "Tl": 0.01}, "threshold_shift_V": -1.008, "largest_force_left_eV_per_angstrom": 0.109, "dopants": {"Ga": {"effective_coordination_number": 4.11, "oxygen_bond_angstrom": 1.892, "share_of_its_oxygens_on_Si": 0.56, "share_of_its_oxygens_on_Hf": 0.33}, "Tl": {"effective_coordination_number": 5.55, "oxygen_bond_angstrom": 2.79, "share_of_its_oxygens_on_Si": 0.23, "share_of_its_oxygens_on_Hf": 0.69}}, "Si_O_Si_bridges": 41, "oxygens_on_one_Si": 14, "O_O_bonds": 0}, "structure_from_the_learned_potentials": {"cell_angstrom": [10.5, 10.5, 29.0], "elements": "Si Si O O Si O O Si O Si Si Si O O O O Si Si O O O O Si O O O O O Si O Si O O O O O Si O Si O Si O O O O O O O O O Si O Si Si Si Si O Si O O O O O Si Si O O O O O O Si O Hf O Hf O O O O O O O O O Hf O Hf Hf O O O O O O Hf Hf O Hf Hf O O O O O O Hf Hf O Hf Hf Hf O O Hf O Hf O O Hf O Hf O O Hf Hf O Hf O O O O O O Hf O O O O Hf O Hf O O O O O O O O Ga O Ga Tl O Ga Tl Ga Ga O O Ga", "tags": "011000010001101000101101010110100101011010111000000101110001111011010101222121111121211212211212111121122221112122212222222212112221112211221111111111111111111111", "positions_angstrom": [[4.136, 7.156, 6.524], [7.026, 9.092, 12.375], [7.584, 2.604, 11.321], [8.192, 3.64, 8.843], [0.783, 10.255, 6.176], [3.46, 0.611, 9.209], [5.888, 6.121, 8.743], [4.832, 4.25, 12.986], [10.328, 5.417, 8.121], [1.398, 2.364, 6.67], [1.23, 7.497, 6.096], [7.794, 0.145, 14.839], [7.637, 7.798, 11.576], [1.045, 3.868, 6.246], [1.066, 0.813, 10.353], [9.166, 0.664, 9.042], [3.33, 0.616, 7.601], [4.938, 7.411, 9.14], [5.818, 4.019, 16.09], [4.761, 0.127, 7.062], [7.399, 1.571, 13.947], [0.33, 8.399, 14.149], [5.347, 4.935, 7.721], [3.081, 0.113, 11.902], [4.253, 4.158, 8.63], [7.587, 9.305, 13.917], [7.31, 9.97, 7.278], [2.685, 5.072, 10.7], [8.788, 6.698, 11.201], [4.71, 5.647, 6.405], [8.506, 3.59, 10.425], [0.608, 2.029, 8.051], [0.932, 1.259, 5.541], [9.727, 6.674, 12.514], [3.703, 7.352, 8.083], [4.396, 5.667, 13.693], [5.804, 9.42, 7.346], [3.019, 2.584, 10.635], [10.363, 6.855, 13.995], [8.168, 1.87, 6.896], [10.438, 1.598, 9.476], [9.794, 10.191, 6.773], [7.469, 0.034, 11.724], [5.324, 1.435, 12.323], [2.544, 7.422, 12.325], [0.265, 6.257, 5.652], [1.03, 7.616, 7.725], [5.348, 8.243, 6.278], [2.071, 10.156, 7.195], [5.714, 8.797, 8.85], [7.937, 3.423, 7.269], [9.99, 2.864, 10.412], [8.584, 0.428, 7.52], [2.674, 0.996, 10.554], [3.793, 3.967, 10.238], [2.671, 6.672, 10.887], [6.418, 3.913, 7.092], [10.377, 4.962, 6.559], [2.784, 7.264, 5.668], [4.159, 7.297, 10.532], [1.373, 7.014, 10.037], [8.418, 5.109, 10.994], [9.346, 6.474, 15.231], [0.256, 6.779, 8.89], [6.9, 1.478, 12.264], [4.954, 4.237, 11.326], [2.973, 2.084, 6.972], [9.433, 7.189, 9.769], [0.846, 8.879, 5.325], [1.147, 5.885, 14.066], [8.918, 4.305, 6.314], [8.949, 5.387, 16.372], [3.64, 0.312, 23.611], [10.26, 7.31, 22.147], [6.126, 2.06, 21.847], [8.947, 5.599, 19.485], [6.123, 5.56, 21.854], [4.318, 9.776, 17.428], [8.638, 3.98, 15.619], [7.594, 3.974, 19.476], [5.031, 5.457, 17.971], [7.813, 5.9, 17.456], [0.874, 9.058, 21.855], [6.831, 0.033, 16.112], [0.872, 5.561, 21.86], [0.576, 10.227, 18.452], [1.975, 2.716, 16.569], [2.347, 2.061, 23.239], [6.224, 0.413, 18.052], [8.888, 3.809, 23.616], [8.849, 2.066, 21.651], [1.492, 10.19, 16.538], [10.047, 0.259, 20.09], [3.602, 2.067, 21.655], [6.795, 9.002, 18.297], [10.259, 3.81, 22.144], [3.568, 2.18, 19.617], [1.779, 8.8, 19.146], [0.769, 3.418, 17.974], [8.678, 2.094, 19.495], [6.124, 9.059, 21.852], [2.054, 1.0, 14.278], [10.071, 3.822, 19.924], [3.6, 9.058, 21.658], [3.638, 3.81, 23.613], [8.846, 5.559, 21.659], [2.346, 5.559, 23.244], [3.62, 9.278, 19.415], [7.317, 2.114, 17.856], [8.457, 8.932, 19.59], [2.345, 9.058, 23.242], [3.052, 1.069, 16.539], [8.888, 0.313, 23.606], [8.887, 7.31, 23.617], [7.594, 9.058, 23.24], [9.964, 7.264, 20.03], [10.262, 0.31, 22.138], [6.447, 3.809, 23.665], [3.597, 5.559, 21.657], [7.596, 2.061, 23.236], [3.637, 7.309, 23.612], [5.012, 0.311, 22.141], [6.449, 0.312, 23.665], [1.197, 3.808, 23.671], [6.135, 7.127, 18.254], [7.594, 5.559, 23.242], [7.471, 7.044, 19.756], [6.021, 3.698, 18.217], [1.199, 0.311, 23.665], [1.197, 7.312, 23.675], [6.446, 7.31, 23.668], [6.38, 3.989, 13.359], [4.799, 0.374, 19.955], [4.663, 2.011, 17.789], [5.009, 3.81, 22.14], [8.848, 9.056, 21.657], [4.968, 3.574, 19.952], [3.05, 6.029, 16.034], [0.874, 2.062, 21.852], [5.009, 7.308, 22.141], [7.55, 0.385, 19.661], [0.654, 10.201, 14.787], [9.366, 0.402, 15.107], [2.158, 3.489, 19.33], [4.705, 7.631, 19.677], [4.397, 0.438, 15.072], [10.121, 5.083, 17.525], [5.562, 7.463, 16.216], [10.159, 1.796, 18.079], [2.464, 0.771, 18.632], [3.848, 1.319, 13.456], [9.544, 9.128, 17.974], [3.688, 8.876, 12.592], [1.012, 3.425, 13.434], [3.704, 3.174, 13.528], [4.727, 9.058, 15.683], [2.486, 6.065, 19.237], [7.083, 3.416, 14.882], [2.84, 6.597, 14.308], [3.417, 8.49, 14.432], [5.449, 8.919, 12.448], [4.784, 5.63, 16.02]]}, "structure_after_r2SCAN": {"cell_angstrom": [10.5, 10.5, 29.0], "elements": "Si Si O O Si O O Si O Si Si Si O O O O Si Si O O O O Si O O O O O Si O Si O O O O O Si O Si O Si O O O O O O O O O Si O Si Si Si Si O Si O O O O O Si Si O O O O O O Si O Hf O Hf O O O O O O O O O Hf O Hf Hf O O O O O O Hf Hf O Hf Hf O O O O O O Hf Hf O Hf Hf Hf O O Hf O Hf O O Hf O Hf O O Hf Hf O Hf O O O O O O Hf O O O O Hf O Hf O O O O O O O O Ga O Ga Tl O Ga Tl Ga Ga O O Ga", "tags": "011000010001101000101101010110100101011010111000000101110001111011010101222121111121211212211212111121122221112122212222222212112221112211221111111111111111111111", "positions_angstrom": [[4.136, 7.156, 6.524], [7.136, 9.06, 12.328], [7.642, 2.561, 11.157], [8.192, 3.64, 8.843], [0.783, 10.255, 6.176], [3.46, 0.611, 9.209], [5.888, 6.121, 8.743], [5.018, 4.338, 12.91], [10.328, 5.417, 8.121], [1.398, 2.364, 6.67], [1.23, 7.497, 6.096], [8.108, 0.243, 14.585], [7.638, 7.719, 11.542], [1.045, 3.868, 6.246], [1.08, 0.787, 10.353], [9.166, 0.664, 9.042], [3.33, 0.616, 7.601], [4.938, 7.411, 9.14], [6.165, 4.101, 15.814], [4.761, 0.127, 7.062], [7.58, 1.589, 13.655], [0.51, 8.528, 13.977], [5.347, 4.935, 7.721], [3.241, -0.046, 11.722], [4.253, 4.158, 8.63], [7.968, 9.369, 13.71], [7.31, 9.97, 7.278], [2.678, 5.053, 10.666], [8.855, 6.701, 11.168], [4.71, 5.647, 6.405], [8.587, 3.601, 10.39], [0.608, 2.029, 8.051], [0.932, 1.259, 5.541], [9.897, 6.764, 12.391], [3.703, 7.352, 8.083], [4.599, 5.746, 13.672], [5.804, 9.42, 7.346], [3.062, 2.553, 10.677], [10.515, 6.999, 13.874], [8.168, 1.87, 6.896], [10.46, 1.577, 9.474], [9.794, 10.191, 6.773], [7.423, -0.046, 11.51], [5.387, 1.485, 12.092], [2.614, 7.372, 12.322], [0.265, 6.257, 5.652], [1.03, 7.616, 7.725], [5.348, 8.243, 6.278], [2.071, 10.156, 7.195], [5.714, 8.797, 8.85], [7.937, 3.423, 7.269], [10.065, 2.88, 10.377], [8.584, 0.428, 7.52], [2.694, 0.953, 10.554], [3.803, 3.952, 10.236], [2.678, 6.651, 10.879], [6.418, 3.913, 7.092], [10.377, 4.962, 6.559], [2.784, 7.264, 5.668], [4.168, 7.322, 10.535], [1.376, 7.003, 10.037], [8.549, 5.1, 10.99], [9.428, 6.649, 15.052], [0.256, 6.779, 8.89], [6.956, 1.426, 12.056], [4.99, 4.329, 11.25], [2.973, 2.084, 6.972], [9.428, 7.22, 9.719], [0.846, 8.879, 5.325], [1.248, 5.983, 14.104], [8.918, 4.305, 6.314], [9.219, 5.41, 16.073], [4.157, 0.441, 23.276], [10.776, 7.439, 21.812], [6.643, 2.19, 21.512], [9.409, 5.695, 19.186], [6.64, 5.689, 21.52], [4.753, 9.879, 17.166], [8.979, 4.046, 15.222], [8.109, 4.05, 19.241], [5.418, 5.58, 17.698], [8.048, 5.756, 17.179], [1.391, 9.188, 21.52], [7.119, 0.18, 15.825], [1.389, 5.69, 21.526], [1.055, 10.343, 18.126], [2.383, 2.826, 16.218], [2.864, 2.19, 22.904], [6.68, 0.523, 17.805], [9.405, 3.938, 23.281], [9.366, 2.195, 21.317], [1.907, 10.444, 16.224], [10.554, 0.399, 19.758], [4.119, 2.196, 21.32], [7.291, 9.106, 17.941], [10.776, 3.939, 21.809], [4.074, 2.353, 19.318], [2.249, 8.904, 18.785], [1.22, 3.59, 17.641], [9.174, 2.193, 19.173], [6.641, 9.188, 21.517], [2.108, 1.123, 13.672], [10.602, 3.955, 19.579], [4.117, 9.187, 21.324], [4.154, 3.939, 23.279], [9.363, 5.688, 21.324], [2.862, 5.688, 22.909], [4.068, 9.414, 19.138], [7.775, 2.23, 17.572], [8.939, 9.017, 19.246], [2.862, 9.188, 22.908], [3.534, 1.255, 16.396], [9.405, 0.442, 23.271], [9.404, 7.439, 23.282], [8.111, 9.188, 22.905], [10.429, 7.38, 19.682], [10.779, 0.44, 21.804], [6.964, 3.938, 23.33], [4.114, 5.688, 21.322], [8.113, 2.19, 22.901], [4.154, 7.438, 23.277], [5.529, 0.44, 21.806], [6.966, 0.441, 23.33], [1.714, 3.938, 23.336], [6.536, 7.258, 17.908], [8.111, 5.688, 22.907], [7.937, 7.14, 19.366], [6.554, 3.886, 17.921], [1.716, 0.44, 23.33], [1.714, 7.441, 23.34], [6.963, 7.44, 23.333], [6.598, 4.116, 13.125], [5.312, 0.506, 19.627], [5.125, 2.154, 17.492], [5.526, 3.939, 21.805], [9.365, 9.185, 21.322], [5.492, 3.713, 19.638], [3.32, 6.063, 15.994], [1.391, 2.191, 21.517], [5.526, 7.437, 21.806], [8.056, 0.478, 19.35], [0.942, 10.336, 14.539], [9.664, 0.598, 14.826], [2.681, 3.627, 18.92], [5.173, 7.774, 19.34], [4.541, 0.485, 14.791], [10.451, 5.18, 17.164], [5.844, 7.554, 15.898], [10.656, 1.945, 17.752], [2.943, 0.879, 18.418], [3.955, 1.414, 13.241], [10.019, 9.256, 17.628], [3.798, 8.83, 12.513], [1.081, 3.5, 13.326], [3.95, 3.254, 13.502], [4.955, 9.127, 15.407], [2.906, 6.24, 18.778], [7.374, 3.48, 14.581], [2.95, 6.654, 14.31], [3.476, 8.541, 14.367], [5.59, 8.893, 12.716], [5.079, 5.703, 15.749]]}, "run_times": ["melt and quench of 2 cells with the learned potential PET-MAD, 64 runs (162 atoms): 3,101 to 7,456 s each on 4 vCPUs (AMD EPYC, Intel Xeon).", "r²SCAN relaxation, 126 runs (162 atoms): 112 to 1,014 s each on 16 vCPUs (AMD EPYC, Intel Xeon).", "HSE06 single point, 4 runs (162 atoms): 435 to 557 s each on 16 vCPUs (AMD EPYC)."]}